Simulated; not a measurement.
{"material": "amorphous SiO₂/largely crystalline HfO₂ with an oxide layer of 75% Dy and 25% Zr", "family": "dipole layers between amorphous silica and largely crystalline hafnia", "design": {"dopant": "Dy", "codopant": "Zr", "share": 25}, "added_cations_1e14_per_cm2": {"Dy": 5.44, "Zr": 1.81}, "method": "Learned potentials made this structure. NEP89 quenched the two films, and PET-MAD relaxed them, and then, with every mass set to 25 u, melted the middle of the stack at 5000 K, held it at 3200 K for 4.5 ps, cooled it to 1400 K in 9 ps and then to 100 K, and relaxed it. r²SCAN in our DFT code at 500 eV (PAW, Γ point, dipole correction) then relaxed it for up to 12 steps, towards 0.12 eV/Å. Atoms tagged 0 stayed where the potentials put them, and those tagged 2 moved as one body. The undoped stacks' and crystalline oxides' values were calculated beforehand in our DFT code, with the same PAW files. A threshold shift is the vacuum step of a blank, which is the same stack with a layer of HfO₂, less this stack's. The learned potential is poor for open 4f shells, so it melted Y in place of Dy, and only the DFT relaxation tells the two apart. There Dy is trivalent, with its 4f electrons held in the core, so their levels are left out of the gap.", "check_against_measurements": "This method missed its check: for six elements, differences between mean shifts were 0.32 V off, where 0.25 was allowed and predicting no change gives 0.44. That supports a large change's direction, and not its size. The other quantities are unchecked. Measured with Dy alone, in other stacks: about −0.25 V from a 1 nm cap, of which an unknown share reached the interface (Van Elshocht et al., Journal of Vacuum Science and Technology B 27, 209, 2009). No measured shift was compared for Zr.", "limits": "There is no silicon channel, gate metal or fixed charge, and the layer was put at the interface by hand. The potentials have no explicit long-range electrostatics. PET-MAD's energies favour large dipoles more than r²SCAN's do, so it probably exaggerates differences between layers. The slab's free faces can set its gap. The melt's height is fixed by an assumed volume for each oxide, which the added thickness mostly repeats.", "note": "This is one small glass. Its step scatters from glass to glass by 0.6 to 1.2 V, depending on the layer, so only the mean of many is a prediction. A state's shares are as our DFT code divides it among the atoms, and another division would give other shares.", "caution": "Some of these results are doubtful; see the notes after them.", "zero_of_the_shifts": "The blank only adds HfO₂ to HfO₂, which should shift nothing, yet its vacuum step lies 0.26 ± 0.05 V from that of the stack with no layer, for an unknown cause. So the zero of these shifts is unsure by about that much, and those from the blank were mostly more negative than the measured ones.", "threshold_shift_of_all_cells_V": {"mean": -0.361, "standard_error": 0.074, "cells": 127, "mean_from_the_stack_with_no_layer": -0.1}, "r2SCAN": {"vacuum_step_hafnia_less_silica_eV": -1.231, "slab_gap_eV": 4.296, "highest_filled_state_shares": {"Si": 0.0, "O": 0.94, "Hf": 0.05, "Dy": 0.01, "Zr": 0.0}, "lowest_empty_state_shares": {"Si": 0.0, "O": 0.41, "Hf": 0.58, "Dy": 0.01, "Zr": 0.0}, "threshold_shift_V": -0.278, "largest_force_left_eV_per_angstrom": 0.103, "dopants": {"Dy": {"effective_coordination_number": 5.84, "oxygen_bond_angstrom": 2.285, "share_of_its_oxygens_on_Si": 0.28, "share_of_its_oxygens_on_Hf": 0.79}, "Zr": {"effective_coordination_number": 3.94, "oxygen_bond_angstrom": 1.97, "share_of_its_oxygens_on_Si": 0.75, "share_of_its_oxygens_on_Hf": 0.12}}, "Si_O_Si_bridges": 40, "oxygens_on_one_Si": 16, "O_O_bonds": 0}, "structure_from_the_learned_potentials": {"cell_angstrom": [10.5, 10.5, 29.0], "elements": "Si O O O O O O Si O Si O O Si O Si Si O O O O O O O Si O Si Si Si O Si O O Si O Si O O O Si Si O O O O O O Si Si O O O O O O Si Si O O O O O Si Si O O O O Si O Si O Si O Hf Hf O Hf Hf Hf O O Hf Hf O O Hf Hf O Hf O O O O O O O Hf O Hf Hf O O O Hf O O O O O O Hf O O Hf O O O Hf O O O Hf O O O Hf O Hf O O O O O O O Hf Hf O Hf Hf O O O O Dy Dy O Dy Dy O O O O Dy O O O O O Zr Dy O O Zr O", "tags": "000101010101000101100110101010011100000101101001111000110010110010111110122221212221221211212122211112212211221111111222222112211121212112212111111111111111111111111", "positions_angstrom": [[4.192, 7.309, 6.201], [10.113, 2.678, 6.877], [5.676, 0.878, 5.079], [3.466, 2.922, 10.4], [7.445, 2.252, 6.585], [4.894, 6.31, 10.207], [2.158, 2.069, 6.356], [5.04, 6.414, 11.866], [2.629, 6.923, 5.974], [1.576, 0.875, 12.838], [1.363, 6.406, 8.302], [1.135, 3.284, 11.261], [7.486, 5.762, 8.536], [6.693, 7.176, 8.423], [5.198, 10.013, 5.898], [8.49, 0.291, 9.71], [8.448, 8.192, 6.335], [7.719, 5.199, 10.04], [8.878, 8.4, 11.949], [10.499, 6.681, 5.934], [5.989, 3.708, 5.212], [4.751, 0.724, 10.423], [1.201, 7.831, 10.515], [3.377, 1.341, 7.152], [3.985, 6.784, 20.12], [1.363, 6.176, 6.674], [0.083, 3.232, 12.496], [5.959, 2.256, 5.962], [4.994, 4.924, 12.394], [1.162, 3.162, 7.038], [6.44, 9.789, 6.92], [8.608, 5.938, 12.516], [1.119, 6.36, 9.888], [9.905, 0.118, 10.451], [8.837, 1.728, 7.182], [5.156, 6.067, 5.842], [8.263, 9.516, 8.738], [6.666, 4.734, 7.582], [5.213, 7.354, 9.039], [8.912, 5.116, 11.161], [4.788, 8.552, 5.295], [6.133, 10.458, 15.148], [2.311, 5.347, 10.332], [4.737, 2.256, 7.062], [5.493, 9.848, 12.484], [1.644, 3.34, 8.593], [6.424, 5.077, 5.988], [5.748, 10.045, 10.869], [7.226, 0.21, 10.715], [5.254, 1.696, 13.782], [0.102, 1.624, 12.87], [8.926, 6.031, 7.852], [8.643, 1.626, 8.79], [3.774, 10.405, 6.568], [5.106, 0.085, 13.874], [7.955, 7.388, 12.854], [4.245, 7.67, 7.799], [7.83, 5.786, 5.487], [5.39, 8.768, 9.948], [1.404, 4.589, 6.351], [2.485, 1.689, 13.887], [0.726, 7.939, 19.128], [8.938, 6.659, 6.342], [8.978, 0.225, 6.57], [7.992, 6.041, 18.582], [2.813, 1.052, 8.649], [10.222, 5.695, 10.384], [3.297, 1.307, 10.183], [2.246, 0.747, 11.309], [2.111, 3.768, 10.094], [6.406, 7.236, 12.346], [8.029, 9.513, 7.128], [5.911, 4.118, 17.654], [9.516, 1.327, 23.494], [4.268, 9.16, 22.393], [0.769, 7.721, 23.917], [6.017, 1.325, 23.494], [9.5, 1.081, 16.293], [9.516, 6.576, 23.493], [4.255, 9.403, 20.239], [2.518, 8.043, 22.1], [7.766, 9.163, 22.396], [2.517, 6.573, 23.49], [4.095, 4.129, 19.924], [0.763, 5.28, 23.86], [0.767, 3.909, 22.391], [9.319, 5.132, 19.803], [7.762, 5.283, 23.866], [2.679, 0.41, 19.78], [0.964, 9.188, 20.219], [7.768, 2.475, 23.92], [0.532, 10.315, 15.806], [6.017, 2.795, 22.105], [5.799, 8.99, 18.15], [7.768, 7.724, 23.921], [4.266, 7.721, 23.919], [7.765, 3.913, 22.394], [0.555, 4.134, 13.731], [6.149, 2.086, 15.758], [5.992, 10.474, 19.541], [4.482, 1.377, 19.985], [2.517, 2.793, 22.099], [4.265, 2.472, 23.919], [3.974, 8.128, 18.6], [7.762, 0.034, 23.869], [9.505, 0.074, 21.909], [4.235, 2.199, 16.421], [5.774, 3.886, 14.992], [0.769, 2.471, 23.918], [2.512, 0.069, 21.908], [2.434, 5.478, 19.685], [9.554, 3.966, 18.198], [4.648, 6.392, 17.799], [5.05, 5.503, 16.057], [0.784, 1.244, 19.971], [2.88, 9.869, 18.04], [8.491, 9.857, 16.332], [0.767, 9.159, 22.392], [9.515, 8.047, 22.105], [6.012, 0.072, 21.909], [0.763, 0.03, 23.862], [4.267, 3.91, 22.392], [2.513, 5.319, 21.907], [9.524, 1.23, 18.251], [6.149, 1.354, 18.041], [6.017, 6.573, 23.493], [6.011, 5.322, 21.907], [4.573, 2.678, 18.412], [7.836, 9.822, 20.132], [0.706, 2.435, 16.472], [4.267, 0.03, 23.864], [7.681, 4.167, 20.362], [6.018, 8.046, 22.105], [6.94, 6.228, 16.075], [9.504, 5.323, 21.908], [8.199, 4.889, 16.857], [0.736, 2.828, 18.527], [9.516, 2.797, 22.105], [2.517, 1.324, 23.492], [9.731, 10.38, 19.672], [4.266, 5.279, 23.863], [0.327, 6.607, 19.925], [2.045, 7.342, 18.403], [0.775, 4.086, 20.254], [4.02, 3.523, 13.58], [2.423, 0.884, 16.141], [1.911, 4.536, 17.961], [5.909, 5.512, 19.574], [1.173, 4.949, 15.654], [8.196, 7.915, 14.372], [4.718, 7.504, 15.364], [1.204, 9.777, 13.058], [10.11, 8.715, 18.256], [10.067, 8.274, 15.813], [9.738, 5.922, 16.206], [1.459, 7.307, 15.055], [3.31, 5.046, 15.065], [8.125, 2.668, 16.01], [3.702, 9.931, 14.45], [0.102, 9.14, 11.483], [6.71, 8.515, 16.066], [3.769, 7.253, 12.499], [2.61, 1.948, 18.374], [3.163, 7.936, 14.231], [9.178, 3.627, 11.751]]}, "structure_after_r2SCAN": {"cell_angstrom": [10.5, 10.5, 29.0], "elements": "Si O O O O O O Si O Si O O Si O Si Si O O O O O O O Si O Si Si Si O Si O O Si O Si O O O Si Si O O O O O O Si Si O O O O O O Si Si O O O O O Si Si O O O O Si O Si O Si O Hf Hf O Hf Hf Hf O O Hf Hf O O Hf Hf O Hf O O O O O O O Hf O Hf Hf O O O Hf O O O O O O Hf O O Hf O O O Hf O O O Hf O O O Hf O Hf O O O O O O O Hf Hf O Hf Hf O O O O Dy Dy O Dy Dy O O O O Dy O O O O O Zr Dy O O Zr O", "tags": "000101010101000101100110101010011100000101101001111000110010110010111110122221212221221211212122211112212211221111111222222112211121212112212111111111111111111111111", "positions_angstrom": [[4.192, 7.309, 6.201], [10.113, 2.678, 6.877], [5.676, 0.878, 5.079], [3.394, 2.807, 10.512], [7.445, 2.252, 6.585], [4.858, 6.218, 10.089], [2.158, 2.069, 6.356], [4.979, 6.201, 11.738], [2.629, 6.923, 5.974], [1.463, 0.657, 12.713], [1.363, 6.406, 8.302], [1.043, 3.106, 11.224], [7.486, 5.762, 8.536], [6.693, 7.176, 8.423], [5.198, 10.013, 5.898], [8.482, 0.293, 9.702], [8.448, 8.192, 6.335], [7.674, 5.126, 10.005], [8.685, 8.233, 11.712], [10.499, 6.681, 5.934], [5.989, 3.708, 5.212], [4.717, 0.652, 10.476], [1.119, 7.674, 10.536], [3.377, 1.341, 7.152], [3.882, 6.353, 19.796], [1.363, 6.176, 6.674], [-0.062, 2.995, 12.407], [5.959, 2.256, 5.962], [4.942, 4.7, 12.203], [1.162, 3.162, 7.038], [6.44, 9.789, 6.92], [8.639, 5.766, 12.419], [1.084, 6.223, 9.87], [9.907, 0.062, 10.402], [8.837, 1.728, 7.182], [5.156, 6.067, 5.842], [8.263, 9.516, 8.738], [6.666, 4.734, 7.582], [5.213, 7.354, 9.039], [8.888, 4.927, 11.068], [4.788, 8.552, 5.295], [6.02, 10.182, 15.044], [2.268, 5.231, 10.375], [4.737, 2.256, 7.062], [5.537, 9.582, 12.405], [1.644, 3.34, 8.593], [6.424, 5.077, 5.988], [5.763, 9.987, 10.843], [7.21, 0.218, 10.698], [5.186, 1.404, 13.59], [-0.025, 1.386, 12.768], [8.926, 6.031, 7.852], [8.643, 1.626, 8.79], [3.774, 10.405, 6.568], [5.035, -0.188, 13.752], [7.891, 7.178, 12.683], [4.245, 7.67, 7.799], [7.83, 5.786, 5.487], [5.394, 8.743, 9.905], [1.404, 4.589, 6.351], [2.385, 1.466, 13.737], [0.633, 7.476, 18.781], [8.938, 6.659, 6.342], [8.978, 0.225, 6.57], [7.875, 5.629, 18.281], [2.813, 1.052, 8.649], [10.205, 5.473, 10.282], [3.262, 1.201, 10.194], [2.166, 0.558, 11.21], [2.055, 3.66, 10.125], [6.344, 6.978, 12.247], [8.029, 9.513, 7.128], [5.843, 3.666, 17.32], [9.408, 0.824, 23.134], [4.16, 8.657, 22.033], [0.662, 7.218, 23.557], [5.909, 0.822, 23.134], [9.422, 0.746, 15.986], [9.408, 6.073, 23.132], [4.137, 8.94, 19.891], [2.41, 7.54, 21.74], [7.658, 8.66, 22.036], [2.41, 6.07, 23.13], [4.018, 3.687, 19.635], [0.656, 4.777, 23.499], [0.659, 3.406, 22.031], [9.212, 4.692, 19.454], [7.654, 4.78, 23.506], [2.568, -0.061, 19.447], [0.872, 8.719, 19.859], [7.66, 1.972, 23.56], [0.438, 9.965, 15.551], [5.91, 2.292, 21.744], [5.713, 8.557, 17.861], [7.66, 7.221, 23.56], [4.159, 7.218, 23.558], [7.658, 3.41, 22.034], [0.33, 3.877, 13.662], [6.07, 1.818, 15.572], [5.882, 10.047, 19.236], [4.353, 0.919, 19.686], [2.409, 2.29, 21.739], [4.157, 1.969, 23.558], [3.887, 7.689, 18.248], [7.654, -0.47, 23.508], [9.397, -0.43, 21.549], [4.124, 1.888, 16.158], [5.712, 3.579, 14.7], [0.662, 1.968, 23.558], [2.405, -0.434, 21.548], [2.35, 5.046, 19.371], [9.505, 3.602, 17.822], [4.555, 5.906, 17.534], [4.979, 5.172, 15.75], [0.676, 0.76, 19.652], [2.803, 9.436, 17.686], [8.402, 9.542, 16.121], [0.66, 8.656, 22.032], [9.408, 7.544, 21.745], [5.904, -0.431, 21.548], [0.656, -0.473, 23.501], [4.159, 3.407, 22.031], [2.406, 4.816, 21.547], [9.422, 0.863, 17.958], [6.047, 0.965, 17.779], [5.91, 6.07, 23.133], [5.903, 4.819, 21.546], [4.452, 2.262, 18.143], [7.732, 9.368, 19.778], [0.622, 2.038, 16.199], [4.16, -0.473, 23.504], [7.598, 3.671, 19.996], [5.91, 7.543, 21.745], [6.862, 5.903, 15.76], [9.397, 4.82, 21.547], [8.142, 4.54, 16.504], [0.624, 2.372, 18.238], [9.409, 2.294, 21.745], [2.409, 0.82, 23.131], [9.614, 9.929, 19.306], [4.159, 4.776, 23.503], [0.257, 6.143, 19.59], [1.945, 6.897, 18.031], [0.662, 3.619, 19.919], [3.973, 3.219, 13.305], [2.338, 0.539, 15.896], [1.87, 4.088, 17.667], [5.833, 5.064, 19.251], [1.14, 4.668, 15.49], [8.171, 7.705, 14.18], [4.587, 7.23, 15.213], [1.094, 9.556, 12.925], [9.998, 8.247, 17.927], [9.983, 7.94, 15.579], [9.667, 5.637, 15.964], [1.387, 6.981, 14.848], [3.237, 4.731, 14.761], [8.063, 2.362, 15.713], [3.604, 9.674, 14.252], [-0.056, 8.981, 11.379], [6.647, 8.2, 15.833], [3.713, 7.049, 12.338], [2.498, 1.507, 18.086], [3.055, 7.681, 14.053], [9.068, 3.408, 11.608]]}, "notes_on_the_results": {"known_limit": "Where our DFT code holds a lanthanide's 4f shell in the core, it uses pslibrary's PAW files with an added f projector. That projector was set by agreement with VASP, so a repeat in VASP isn't wholly independent. "}, "run_times": ["melt and quench of 2 cells with the learned potential PET-MAD, 64 runs (165 atoms): 3,005 to 5,240 s each on 4 vCPUs (AMD EPYC).", "r²SCAN relaxation in our DFT code, 128 runs (165 atoms): 149 to 958 s each on 16 vCPUs (AMD EPYC, Intel Xeon).", "HSE06 single point in our DFT code, 4 runs (165 atoms): 611 to 1,019 s each on 16 vCPUs (AMD EPYC, Intel Xeon)."]}